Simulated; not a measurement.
{"formula": "YCuO2", "space_group": "R-3m", "property": "point defect", "of": {"defect": "Cu vacancy"}, "method": {"name": "r²SCAN supercell at one k-point, searched from several starting structures in PBEsol, corrected for its size, and set against HSE06's band edges", "program": "VASP 6.6.1, with our DFT code for the band edges and the permittivity, and pydefect 0.10.1 for the correction", "known_error": "This sort of defect wasn't checked systematically, but donors' levels deeper than 0.1 eV were 0.4 eV from measured ones on average, and anion vacancies' 0.6 eV; formation energies were 0.5 eV off for Schottky and Frenkel pairs, nearly all in halides, and a like calculation of neutral oxygen vacancies was 0.8 eV off."}, "notes": ["Charges from +1 to −1 were calculated, in a supercell of 64 atoms whose images lie 9.9 Å apart. There, at one mean-value k-point, away from Γ, VASP relaxed eight defect structures with PBEsol, and then, with r²SCAN, the best at each charge that the defect held. A relaxation stops, often at its first step in the second functional, once it is predicted to gain under 4 meV more in the first or 8 meV in the second, and that gain is counted. One that runs out of steps may have up to 50 meV left. The size correction (after Kumagai and Oba) uses a static permittivity of 7.7 to 11.7 by axis.", "The remaining notes are on the crystal's structure and ground state.", "r²SCAN binds monovalent Cu in oxides too weakly against divalent Cu and the metal, by about 0.1 eV for each Cu atom in our test against measurement. So it makes Cu₂O unstable against CuO and Cu, though the real one is stable.", "r²SCAN puts Cu's and Ag's filled d levels too high, so such a compound's gap is typically 0.8 to 1.5 eV too narrow, and can close."], "caution": "Some of these results are doubtful; see the notes after them.", "structure": {"cell": {"a": 3.533, "c": 17}, "sites": [["Y", "3a", 0, 0, 0], ["Cu", "3b", 0, 0, 0.5], ["O", "6c", 0, 0, 0.3936]], "relaxed_in": "r²SCAN", "starting_structure": "a calculated one from the Materials Project"}, "values": {"host_band_gap_eV": 3.92, "stable_charges": [0, -1], "further_charges_may_be_stable": true, "transition_levels": [{"charges": "0/-1", "above_valence_band_eV": null, "below_conduction_band_eV": null}], "formation_energy_with_fermi_level_at_valence_band_top_eV": {"0": null, "-1": 2.48}, "formation_energy_with_fermi_level_in_mid_gap_eV": 0.52, "growth_for_these_energies": {"favours_the_defect": "most", "chemical_potentials_from_elements_at_0_K_eV": {"Cu": 0.0}, "in_equilibrium_with": ["the phases into which the crystal would decompose, in its place", "solid CuO from the Materials Project", "solid Y₂O₃ from the Materials Project"]}}, "ground_state": {"method": "r²SCAN", "program": "our DFT code", "energy_above_hull_meV_per_atom": 21, "magnetic_order": "none"}, "notes_on_the_results": {"notes": ["Aligned by the mean electrostatic potential, HSE06's valence-band top lies 0.73 eV below r²SCAN's, and its conduction-band bottom 0.23 eV above r²SCAN's, whose gap is 2.95 eV with the supercell's settings. Unless it is said below, a deep level stays put while those edges move, so its depth changes by that edge's shift.", "The level (0/−1) isn't settled: at a charge of 0, no state was found that holds its hole, but with a calculated band mass of 4 free-electron masses that would be bound too tightly for a hydrogen-like model. It isn't known whether the defect can turn positive.", "At a charge of −1, its 2 nearest O (at first 1.81 Å away) move about 0.05 Å outwards.", "These energies put the crystal 21 meV per atom above its competing phases of other formulas, which is within the functional's error, so it is taken as level with them, which narrows the chemical potentials' range or fixes them.", "These further numbers aren't settled. By r²SCAN's own states, at +1, 0 and −1, (0/−1) lies 3.76 eV inside the valence band. A level so far inside a band says little of the defect, since one of its two states is then far from the lowest at its charge.", "These numbers aren't settled, and are only for information. With the Fermi level at the valence-band top, the formation energy came out at 2.24 eV or less at a charge of 0. A bound isn't a run's energy, but that of the next charge with a weakly bound carrier added.", "With the Fermi level at the valence-band top, the formation energy is 3.98 eV at a charge of +1. By these runs that charge is never stable, and in a larger cell the defect may not keep it.", "O₂ is taken as no richer than at 1000 K and 1 bar, and all else is at 0 K. With the Fermi level less than 1.43 eV below the conduction-band bottom its energy is below zero, so it would form until it had pushed the Fermi level back.", "HSE06 often makes so wide a gap too narrow, by a few tenths of an eV or, in the widest, by over 2 eV, so levels may lie further from one edge or both than is given, and one just inside the true gap may be missed. The edges' error also passes into the formation energies of charged states, and of those with a shallow or localised carrier.", "Another form of this crystal is 1 meV per atom lower, so this one may be unstable to a distortion that this supercell can't hold."]}, "run_times": {"this_property": ["Our DFT code, r²SCAN single point (4 atoms, 196 k-points): 4 s on 4 vCPUs (AMD EPYC).", "Our DFT code, HSE06 single point with band energies, 2 runs (4 atoms, 196 k-points): 15 s (bands at 1 k-point) and 17 s (bands at 3 k-points) on 16 vCPUs (AMD EPYC).", "Our DFT code, r²SCAN single point with band energies (4 atoms, 320 k-points, bands at 4 k-points): 4 s on 4 vCPUs (AMD EPYC).", "Our DFT code, r²SCAN DFPT Γ-point phonons, permittivity and Born charges with their ground state (4 atoms, 256 k-points, further k-points of its own for the field's response): 19 s on 4 vCPUs (AMD EPYC).", "pydefect, finite-size charge corrections, 9 runs: 3 s each on 4 vCPUs (AMD EPYC), summing to 27 s.", "Its runs, timed or not, include those on the perfect crystal, and any on an element, but not those behind its hull of competing phases."]}}